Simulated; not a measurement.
{"formula": "NdIr2Ge2", "space_group": "P4/nmm", "property": "plasma frequency and Fermi velocity", "method": {"name": "r²SCAN", "program": "Our DFT code and BoltzTraP2 26.3.1", "known_error": "In our tests on 28 metals, its plasma frequencies missed the measured ones by 13% in the median and were mostly too high, most of all in the magnets Fe and FeSn, at 1.7 and 2.6 times the measured."}, "notes": ["BoltzTraP2 interpolated the bands from 288 irreducible k-points. The sums over the Fermi surface are at 300 K, without spin–orbit coupling. The plasma frequency is Drude's, unscreened. All electrons are taken to have one mean free path λ, which isn't calculated. Correlations that make electrons heavier are left out.", "The remaining notes are on the crystal's structure and ground state.", "Nd is calculated as trivalent, with its 4f electrons held in the core, so their moment and levels are left out. Its PAW file is pslibrary's, regenerated with an added f projector that was set by agreement with VASP.", "The ground state's values with spin–orbit coupling are our DFT code's without it, plus the changes that VASP finds in r²SCAN, since our DFT code can't add it with our PAW files that hold 4f electrons in the core."], "values": {"plasma_frequency_eV": 3.97, "rms_fermi_velocity_1e5_m_per_s": 4.73, "resistivity_times_mean_free_path_1e-16_ohm_m2": 16.1, "lowest_plasma_frequency_eV": 2.12, "highest_plasma_frequency_eV": 4.62, "resistivity_times_mean_free_path_along_best_axis_1e-16_ohm_m2": 12.2, "resistivity_times_mean_free_path_along_worst_axis_1e-16_ohm_m2": 43.4}, "structure": {"origin_choice": 2, "cell": {"a": 4.262, "c": 10.059}, "sites": [["Nd", "2c", 0.25, 0.25, 0.255], ["Ir", "2a", 0.75, 0.25, 0], ["Ir", "2c", 0.25, 0.25, 0.6263], ["Ge", "2b", 0.75, 0.25, 0.5], ["Ge", "2c", 0.25, 0.25, 0.8689]], "relaxed_in": "r²SCAN", "starting_structure": "a calculated one from the Materials Project"}, "ground_state": {"method": "r²SCAN", "program": "our DFT code", "energy_above_hull_meV_per_atom": 0, "magnetic_order_without_4f_moments": "none"}, "notes_on_the_results": {"notes": ["The plasma frequency is 4.62 eV in the ab plane and 2.12 along c, with a root mean square of 3.97. On their own k-mesh, these sums have 0.49 states per eV and atom at the Fermi level.", "The resistivity times λ is 12.2 × 10⁻¹⁶ Ω m² in the ab plane and 43.4 along c, with a harmonic mean of 16.1."]}, "run_times": {"this_property": ["Our DFT code, r²SCAN single point with band energies (10 atoms, 256 k-points, bands at 50 k-points): 17 s on 4 vCPUs (AMD EPYC).", "Our DFT code, r²SCAN single point with band energies, 4 runs (10 atoms, 256 k-points): from 12 s (bands at 126 k-points) to 16 s (bands at 320 k-points) on 16 vCPUs (AMD EPYC), summing to 55 s.", "BoltzTraP2, band interpolation and Boltzmann transport, 3 runs (10 atoms, 7 bands): from 4 s (50 irreducible k-points) to 4 s (288 irreducible k-points) on 4 vCPUs (AMD EPYC), summing to 12 s.", "Together these used 17 vCPU-minutes."]}}